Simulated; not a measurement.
{"formula": "In5Ga4Sn2", "space_group": "C2/m", "property": "Mössbauer parameters", "of": {"nucleus": "119Sn"}, "method": {"name": "r²SCAN", "program": "dft", "known_error": "In our tests its isomer shifts missed 27 measured ones by 0.12 mm/s on average, and its splittings were typically a quarter off, and too large for tin(II)."}, "notes": ["The parameters are for atoms at rest. Velocities are for the γ ray of 23.87 keV. The splitting has the sign of eQVzz, for the excited level's tabulated quadrupole moment Q of −132 mb (Stone, IAEA, INDC(NDS)-0833, 2021).", "The isomer shift is against CaSnO₃ or SnO₂, from the density at the nucleus by a straight line that is fitted to the measured shifts of 27 sites. How well it ranks similar crystals hasn't been tested.", "Spin–orbit coupling is left out, which can move the gradients at and beside In and Sn. In our tests it moved some heavy elements' by next to nothing, and Bi's in Bi₂Se₃ by over half.", "The remaining notes are on the crystal's structure and ground state.", "r²SCAN puts grey tin, the reference for Sn, about 0.1 eV per atom too far below white tin, the metal (against the real difference in Mehl et al., arXiv:2010.07168). So a metal's formation energy can be about 0.1 eV too high for each Sn atom, as our fit to measured intermetallics also finds, with a wide scatter. That changes its energy above the hull only where elemental Sn is a competing phase."], "caution": "The crystal's structure or ground state is in some doubt; see the notes after the results.", "values": {"sites": {"Sn": {"isomer_shift_mm_per_s": 2.62, "quadrupole_splitting_mm_per_s": 0.48, "Vzz_1e21_V_per_m2": -5.74, "asymmetry": 0.33, "Vzz_axis": "at 13° to its shortest bond (to Ga)"}}}, "structure": {"cell": {"a": 22.271, "b": 3.127, "c": 7.987, "beta": 101.64}, "sites": [["In", "2a", 0, 0, 0], ["In", "4i", 0.3578, 0, -0.0117], ["In", "4i", 0.3992, 0, 0.6443], ["Ga", "4i", 0.1271, 0, 0.6898], ["Ga", "4i", 0.4712, 0, 0.332], ["Sn", "4i", 0.2502, 0, 0.6737]], "relaxed_in": "r²SCAN", "starting_structure": "a calculated one from the Alexandria database"}, "ground_state": {"method": "r²SCAN", "program": "dft", "energy_above_hull_meV_per_atom": 93, "magnetic_order": "none"}, "notes_on_the_results": {"notes": ["By Löwdin's projections, Sn's valence shell holds 1.52 s and 2.35 p electrons, of which the p orbital along the axis of Vzz holds 0.81 electrons, and the two across it 0.77 each on average. These counts move charge from anions to cations, so they compare only between sites with like neighbours, and to about 0.03 electron. In our tests an imbalance of under 0.2 electron followed the gradient poorly. In a few test crystals an s electron was worth about +3.6 mm/s of shift, and a p electron −0.4.", "The remaining notes are on the crystal's structure and ground state.", "The crystal's relaxation moved far from the starting structure."]}, "run_times": {"this_property": ["r²SCAN single point with electric field gradients, 2 runs (11 atoms): 15 s (400 k-points) and 26 s (784 k-points) on 16 vCPUs (AMD EPYC).", "r²SCAN single point (11 atoms, 400 k-points): 25 s on 16 vCPUs (AMD EPYC).", "Together these used 18 vCPU-minutes."]}}